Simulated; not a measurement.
{"formula": "Li4MoO5", "space_group": "P-1", "property": "Seebeck coefficient against doping and temperature", "of": {"carriers": "electrons"}, "method": {"name": "Boltzmann equation at a constant relaxation time, on r²SCAN's bands with spin–orbit coupling", "program": "The DFT code and BoltzTraP2 26.3.1", "known_error": "In our only tests with gaps over 1 eV in r²SCAN, on three oxides and TiCoSb, whose gaps reach 2.2 eV, it fell short of all 14 measured coefficients, typically by a third."}, "notes": ["BoltzTraP2 interpolated the bands from 344 k-points that symmetry leaves distinct, and misses further points near the edges by about 1 meV.", "Each mass is that of one parabolic band with as many electrons and the same conductivity or Seebeck coefficient.", "The values without an axis are for grains of all orientations side by side. In so low a symmetry the axes are the conductivity's principal ones, which are found anew at each doping and temperature.", "While one sign of carrier conducts, the coefficient depends on how the relaxation time changes with energy, and not on its length. The second set of values has scattering in proportion to the density of states, which in doped crystals missed measurements by more, nearly always falling short, and sometimes had the wrong sign.", "Doping only moves the Fermi level in the static crystal's bands, which is crude at 10²¹ per cm³. Phonon drag and polarons are left out, and whether the crystal can be so doped or so heated isn't calculated.", "The remaining notes are on the crystal's structure and ground state.", "A real form can lie above another if it is made at high pressure or temperature. DFT can also misrank two forms, as r²SCAN puts rutile above anatase, and hcp Co above bcc.", "In a wide-gap oxide of Ti, V, Nb, Ta, Mo or W, the gap in r²SCAN is typically 0 to 15% below the measured edge of absorption, by our tests."], "caution": "Some of these results are doubtful; see the notes after them.", "structure": {"cell": {"a": 5.045, "b": 5.111, "c": 7.652, "alpha": 107.93, "beta": 102.26, "gamma": 101.52}, "sites": [["Li", "1a", 0, 0, 0], ["Li", "1f", 0.5, 0, 0.5], ["Li", "2i", 0.0784, 0.1872, 0.703], ["Li", "2i", 0.1878, 0.3844, 0.3886], ["Li", "2i", 0.2809, 0.6046, 0.0986], ["Mo", "2i", 0.3979, 0.7678, 0.7824], ["O", "2i", 0.0755, 0.6069, 0.8447], ["O", "2i", 0.1696, 0.8125, 0.5753], ["O", "2i", 0.2759, 0.0129, 0.2479], ["O", "2i", 0.3688, 0.1782, 0.9595], ["O", "2i", 0.4504, 0.4259, 0.6614]], "relaxed_in": "r²SCAN", "starting_structure": "a measured one from the Crystallography Open Database"}, "values": {"net_doping_per_cm3": [1e+18, 1e+19, 1e+20, 1e+21], "seebeck_coefficient_microvolt_per_K": {"300 K": [-730, -532, -334, -145], "600 K": [-790, -591, -393, -194], "900 K": [-824, -625, -427, -228]}, "seebeck_coefficient_with_scattering_by_density_of_states_microvolt_per_K": {"300 K": [-667, -469, -275, -102], "600 K": [-752, -554, -356, -161], "900 K": [-794, -595, -397, -199]}, "seebeck_coefficient_by_axis_microvolt_per_K": {"best conducting": {"300 K": [-728, -530, -332, -144], "600 K": [-789, -591, -392, -194], "900 K": [-822, -623, -425, -226]}, "second": {"300 K": [-721, -523, -326, -137], "600 K": [-785, -587, -388, -191], "900 K": [-825, -627, -428, -231]}, "third": {"300 K": [-749, -550, -353, -160], "600 K": [-797, -598, -400, -199], "900 K": [-825, -627, -428, -229]}}, "conductivity_over_relaxation_time_1e18_per_ohm_m_s": {"300 K": [0.0073, 0.073, 0.72, 6.4], "600 K": [0.0047, 0.047, 0.46, 4.2], "900 K": [0.0031, 0.031, 0.3, 2.8]}, "conductivity_over_relaxation_time_by_axis_1e18_per_ohm_m_s": {"best conducting": {"300 K": [0.011, 0.11, 1.1, 9.4], "600 K": [0.0069, 0.069, 0.68, 6.2], "900 K": [0.0045, 0.045, 0.45, 4.1]}, "second": {"300 K": [0.0067, 0.067, 0.66, 5.6], "600 K": [0.004, 0.04, 0.4, 3.6], "900 K": [0.0026, 0.026, 0.26, 2.4]}, "third": {"300 K": [0.0044, 0.044, 0.43, 4.2], "600 K": [0.0031, 0.031, 0.31, 2.8], "900 K": [0.0021, 0.021, 0.2, 1.9]}}, "fermi_level_above_the_conduction_band_bottom_eV": {"300 K": [-0.16, -0.1, -0.04, 0.04], "600 K": [-0.38, -0.26, -0.14, -0.01], "900 K": [-0.62, -0.44, -0.26, -0.08]}, "conductivity_mass_in_electron_masses": {"300 K": [3.8, 3.8, 3.9, 4.4], "600 K": [6.0, 6.0, 6.1, 6.7], "900 K": [9.2, 9.2, 9.3, 10]}, "seebeck_mass_in_electron_masses": {"300 K": [6.2, 6.2, 6.2, 5.8], "600 K": [5.0, 5.0, 4.9, 4.6], "900 K": [4.3, 4.3, 4.3, 4.1]}, "highest_power_factor_over_relaxation_time_1e10_W_per_m_K2_s": {"300 K": 14, "600 K": 16, "900 K": 15}, "doping_at_that_power_factor_per_cm3": {"300 K": 7e+20, "600 K": 1e+21, "900 K": 1e+21}, "seebeck_coefficient_at_that_power_factor_microvolt_per_K": {"300 K": -176, "600 K": -194, "900 K": -228}, "gap_of_these_bands_eV": 3.14}, "ground_state": {"method": "r²SCAN", "program": "dft", "energy_above_hull_meV_per_atom": 11, "magnetic_order": "none"}, "notes_on_the_results": {"notes": ["The bands have a gap of 3.14 eV, against a gap of 3.14 eV without spin–orbit coupling.", "Within 0.3 eV of their bottom, the conduction bands have minima at a point near k = (0.27, 0.33, −0.37) (2 valleys), at a point near k = (0.43, 0.39, −0.28) (2 valleys, 0.17 eV higher), at the zone-boundary point k = (0.5, −0.5, 0.5) (one valley, 0.27 eV higher) and at a point near k = (−0.52, 0.19, 0.28) (2 valleys, 0.28 eV higher). Here k is in the reciprocal axes of the conventional cell. Valleys with a barrier of under 15 meV between them count as one.", "The highest power factor is sought among the dopings of 10¹⁷ to 10²¹ per cm³ that give the coefficient the carriers' own sign, and leave the Fermi level within 0.5 eV of the gap. At 600 and 900 K it is still rising at one of those limits.", "The remaining notes are on the crystal's structure and ground state.", "The crystal lies 11 meV per atom above another structure of this formula, one from OQMD in space group C2/c."]}, "run_times": {"this_property": ["r²SCAN+SOC single point with band energies, 2 runs (20 atoms, 60 k-points): 36 s (bands at 275 k-points) and 68 s (bands at 109 k-points) on 16 vCPUs.", "BoltzTraP2, band interpolation and Boltzmann transport (20 atoms, 17 bands, 344 irreducible k-points): 8 s on 4 vCPUs (AMD EPYC).", "BoltzTraP2, band interpolation and search for valleys (20 atoms, 17 bands, 344 irreducible k-points): 3 s on 4 vCPUs (AMD EPYC).", "Together these used 28 vCPU-minutes."]}}